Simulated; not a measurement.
{"formula": "Ti6ZnSe2", "space_group": "P-62m", "property": "electric field gradients and quadrupole couplings", "method": {"name": "r²SCAN", "program": "dft", "known_error": "In our tests on 74 crystals, 83 quadrupole couplings of various elements lay typically 10% from the measured ones, and within 25% four times in five, though small ones can be far off."}, "notes": ["The gradients are for atoms at rest. Vzz is the tensor's principal value of largest size. A coupling is the size of eQVzz/h, for the isotope's tabulated quadrupole moment Q (Stone, IAEA, INDC(NDS)-0833, 2021). A site's number counts its element's sites in the structure's order."], "caution": "Some of these results are doubtful; see the notes after them.", "structure": {"cell": {"a": 6.816, "c": 3.585}, "sites": [["Ti", "3f", 0.4135, 0, 0], ["Ti", "3g", 0.7485, 0, 0.5], ["Zn", "1a", 0, 0, 0], ["Se", "2d", "1/3", "2/3", 0.5]], "relaxed_in": "r²SCAN", "starting_structure": "a calculated one from the Alexandria database"}, "values": {"sites": {"Ti1": {"Vzz_1e21_V_per_m2": -6.83, "asymmetry": 0.34, "isotope": "49Ti", "quadrupole_coupling_size_MHz": 40.8, "highest_NQR_line_MHz": 8.64}, "Ti2": {"Vzz_1e21_V_per_m2": 1.99, "asymmetry": 0.28, "isotope": "49Ti", "quadrupole_coupling_size_MHz": 11.9, "highest_NQR_line_MHz": 2.53}, "Zn": {"Vzz_1e21_V_per_m2": -3.88, "asymmetry": 0.0, "Vzz_axis": "along c", "isotope": "67Zn", "quadrupole_coupling_size_MHz": 11.5, "highest_NQR_line_MHz": 3.44}, "Se": {"Vzz_1e21_V_per_m2": -0.09, "asymmetry": 0.0}}}, "ground_state": {"method": "r²SCAN", "program": "dft", "energy_above_hull_meV_per_atom": 43, "magnetic_order": "none"}, "notes_on_the_results": {"notes": ["At Ti1, Ti2 and Se, a coarser mesh of k-points may change the gradient by up to a quarter, or by 0.04 × 10²¹ V/m² where it is small."]}, "run_times": {"this_property": ["r²SCAN single point with electric field gradients (9 atoms, 3,312 k-points): 21 s on 16 vCPUs (AMD EPYC).", "r²SCAN single point with electric field gradients (9 atoms, 1,800 k-points): 42 s on 4 vCPUs (AMD EPYC).", "Together these used 8.4 vCPU-minutes."]}}